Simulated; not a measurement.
{"formula": "SrLaCuSe3", "space_group": "Cmcm", "property": "band gap under pressure", "method": {"name": "r²SCAN+rVV10, from cells of slightly less and more volume with the shape and atoms relaxed, at 0 K", "program": "dft", "known_error": "In our tests of r²SCAN on nine mostly stiff crystals without moments, the gap's dE/d ln V was on average 1.0 eV from the measured one and its dE/dP 7 meV per GPa, though a soft crystal's error per GPa can be many times that."}, "notes": ["The remaining notes are on the crystal's structure and ground state.", "r²SCAN+rVV10 puts Cu's and Ag's filled d levels too high, so such a compound's gap is typically 0.6 to 1.1 eV too narrow, and can close."], "caution": "Some of these results are doubtful; see the notes after them.", "values": {"gap_slope_with_pressure_meV_per_GPa": null, "gap_slope_with_log_volume_eV": null, "least_direct_gap_slope_with_log_volume_eV": -0.22, "hydrostatic_bulk_modulus_GPa": 48.3}, "structure": {"cell": {"a": 4.183, "b": 13.425, "c": 11.145}, "sites": [["Sr", "4c", 0, 0.2503, 0.25], ["La", "4a", 0, 0, 0], ["Cu", "4c", 0, 0.5297, 0.25], ["Se", "4c", 0, 0.9225, 0.25], ["Se", "8f", 0, 0.3558, 0.5788]], "relaxed_in": "r²SCAN+rVV10", "starting_structure": "a calculated one from the Open Quantum Materials Database"}, "ground_state": {"method": "r²SCAN+rVV10", "program": "dft", "energy_above_hull_meV_per_atom": 21, "band_gap_eV": 1.51, "magnetic_order": "none"}, "notes_on_the_results": {"notes": ["With 2% less and more volume (steps of 0.02 in ln V), and the shape and atoms relaxed, the pressure changes by +1.01 and −0.92 GPa, which is a bulk modulus of 48.3 GPa. Each 1% of volume changes a by 0.24%, b by 0.44% and c by 0.32%.", "The r²SCAN+rVV10 gap changes by −24 meV when squeezed and by +15 meV when stretched. Those make no single slope. The squeezed side alone gives a dE/d ln V of 1.22 eV and the stretched side 0.73, and neither counts as a result.", "The least direct gap changes by +5 meV when squeezed and by −4 meV when stretched, so its dE/d ln V is −0.22 eV and its dE/dP is 4.6 meV per GPa.", "A slope of under 1 eV in the volume is within the method's error, so even its sign is unsure.", "The remaining notes are on the crystal's structure and ground state.", "The crystal lies 21 meV per atom above another structure of this formula, one built by analogy with a form of SrLaCuS₃, in space group Pnma."]}, "run_times": {"this_property": ["r²SCAN+rVV10 relaxation in a fixed cell, 6 runs (12 atoms, 144 k-points): from 11 s (1 step) to 29 s (4 steps) on 16 vCPUs (AMD EPYC), summing to 2.2 min.", "r²SCAN+rVV10 single point with band energies, 3 runs (12 atoms, 40 k-points, bands at 31 k-points): 25 s each on 4 vCPUs (AMD EPYC), summing to 75 s.", "Together these used 40 vCPU-minutes."]}}